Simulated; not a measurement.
{"formula": "YMnFeB2", "space_group": "I-4m2", "property": "orbital make-up of the electronic states", "method": {"name": "r²SCAN, with Löwdin's projections of the states", "program": "our DFT code", "known_error": "In our tests on 61 crystals, our DFT code and VASP agreed within 0.05 eV on a centre and 1 point on a share nine times in ten, but another choice of orbitals often changes a share by 10 to 60% of itself, and typically moves a centre by 0.1 eV, or by 0.3 for an early metal's d and 0.7 for a metal's p."}, "notes": ["Our DFT code projects the states on free atoms' orbitals, made orthogonal by Löwdin's method, and our own script averages over energy, so counts and shares are approximate.", "A shell's centre is the mean energy of the middle 80% of its filled states, over all its element's atoms, and its marks are the means around their 10% and 90% points. Its count includes its share of the bonds, so a formally empty shell has one too.", "Energies are from the Fermi level, and states are counted down to −12 eV, or −17 for Y 4d and B 2p. A shell may have gaps between its marks, so its centre is a mean and needn't be a level. Weight in a distant band can pull a mark far out, and the centre too.", "Densities of states are of both spins, and are converged to about 5%, except beside narrow peaks and in dips. Those at the Fermi level are averaged over about 0.1 eV, so beside a steep edge they take in its tail.", "The rest of the states lies in shells that aren't named, such as most elements' outer s, or in no orbital, as between the atoms. Most metals' empty p shells aren't projected on, so their neighbours' counts and shares take in part of that weight.", "The d shell of Y is wide enough to take in part of the neighbours' states, so its weight in the filled states and at the Fermi level can be too high.", "The remaining notes are on the crystal's structure and ground state.", "r²SCAN puts the magnetic metals Cr, Fe and Co too low in energy beside many of their compounds, so one that has been made can seem unstable, most of all where that element is among its competing phases.", "r²SCAN can give a metal moments that are too large, or that the real one lacks, and can choose the wrong order."], "caution": "The crystal's structure or ground state is in some doubt; see the notes after the results.", "structure": {"cell": {"a": 3.517, "c": 9.968}, "sites": [["Y", "2a", 0, 0, 0], ["Mn", "2c", 0, 0.5, 0.25], ["Fe", "2d", 0, 0.5, 0.75], ["B", "4e", 0, 0, 0.3631]], "relaxed_in": "r²SCAN", "starting_structure": "a calculated one from the Alexandria database"}, "values": {"filled_shells": {"Y 4d": {"electrons_per_atom": 2.0, "centre_eV": -3.13, "lower_mark_eV": -7.6, "upper_mark_eV": -0.6}, "Mn 3d": {"electrons_per_atom": 5.8, "centre_eV": -2.38, "lower_mark_eV": -4.9, "upper_mark_eV": -0.8}, "Fe 3d": {"electrons_per_atom": 6.7, "centre_eV": -2.59, "lower_mark_eV": -4.8, "upper_mark_eV": -0.9}, "B 2p": {"electrons_per_atom": 2.6, "centre_eV": -2.96, "lower_mark_eV": -5.2, "upper_mark_eV": -1.1}}, "states_at_the_fermi_level_per_eV_per_atom": 0.43, "mean_states_per_eV_per_atom_in_ranges_from_the_fermi_level": {"−1.5 to 0 eV": 0.67, "−0.3 to 0 eV": 0.36, "0 to 0.3 eV": 0.54, "0 to 1.5 eV": 0.52}, "shares_at_the_fermi_level_percent": {"Fe 3d": 31, "Mn 3d": 25, "Y 4d": 22, "B 2p": 16, "the rest": 6}, "states_at_the_fermi_level_per_eV_per_atom_of_its_element": {"Y 4d": 0.48, "Mn 3d": 0.53, "Fe 3d": 0.67, "B 2p": 0.17}}, "ground_state": {"method": "r²SCAN", "program": "our DFT code", "energy_above_hull_meV_per_atom": 58, "magnetic_order": "antiferromagnetic", "kind_of_order_is_decided_in_this_method": false}, "notes_on_the_results": {"notes": ["Within 1.5 eV of the Fermi level the density of states, per eV and atom and averaged over about 0.1 eV, is highest (1.19) at −1.35 eV. It stays above half of that from −1.53 to −0.98 eV, which reaches beyond those 1.5 eV. Within 1.5 eV of the Fermi level it is lowest (0.34) at −0.15 eV.", "The remaining notes are on the crystal's structure and ground state.", "The magnetic order is undecided, since the lowest states are too close to rank with confidence."]}, "run_times": {"this_property": ["Our DFT code, r²SCAN single point with density of states (10 atoms, 400 k-points, 2,527-point k-mesh for the density of states, spin-polarised): 75 s on 16 vCPUs (AMD EPYC)."]}}